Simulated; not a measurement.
{"formula": "C26H39Cl2N2O4Y", "space_group": "C2", "property": "band gap under pressure", "method": {"name": "r²SCAN+rVV10, from cells of slightly less and more volume with the shape and atoms relaxed, at 0 K", "program": "dft", "known_error": "In our tests of r²SCAN on nine mostly stiff crystals without moments, the gap's dE/d ln V was on average 1.0 eV from the measured one and its dE/dP 7 meV per GPa, though a soft crystal's error per GPa can be many times that."}, "notes": ["Its molecules, chains or layers are only weakly bound to one another, so the modulus, and any slope per GPa, is rough.", "The remaining notes are on the crystal's structure and ground state.", "In a crystal of molecules, the gap in r²SCAN+rVV10 was typically 35 to 45% narrower than by G₀W₀ in our tests."], "caution": "Some of these results are doubtful; see the notes after them.", "values": {"gap_slope_with_pressure_meV_per_GPa": -62.2, "gap_slope_with_log_volume_eV": 0.73, "least_direct_gap_slope_with_log_volume_eV": 0.53, "hydrostatic_bulk_modulus_GPa": 11.8}, "structure": {"cell": {"a": 10.975, "b": 14.415, "c": 8.368, "beta": 94.7}, "sites": [["N", "4c", 0.1003, -0.0022, 0.7699], ["H", "2a", 0, 0.6294, 0], ["H", "4c", 0.0168, 0.1875, 0.365], ["H", "4c", 0.033, 0.5208, 0.181], ["H", "4c", 0.0685, 0.2826, 0.2561], ["H", "4c", 0.0586, 0.6521, 0.3795], ["H", "4c", 0.069, 0.3765, 0.6197], ["H", "4c", 0.0956, 0.7141, 0.786], ["H", "4c", 0.0943, 0.3261, 0.9887], ["H", "4c", 0.1039, 0.9493, 0.4286], ["H", "4c", 0.1131, 0.4366, 0.2995], ["H", "4c", 0.119, 0.0897, 0.5764], ["H", "4c", 0.1204, 0.5706, 0.5211], ["H", "4c", 0.1468, 0.2809, 0.5444], ["H", "4c", 0.1629, 0.467, 0.1097], ["H", "4c", 0.2016, 0.6725, 0.4869], ["H", "4c", 0.2122, 0.2409, 0.0206], ["H", "4c", 0.2377, 0.3889, 0.8153], ["H", "4c", 0.2232, 0.6207, 0.2022], ["H", "4c", 0.2093, 0.7777, 0.2339], ["H", "4c", 0.2376, 0.4369, 0.5174], ["Y", "2a", 0, 0.067, 0], ["C", "2a", 0, 0.7044, 0], ["C", "2a", 0, 0.8999, 0], ["C", "4c", 0.013, 0.2445, 0.7142], ["C", "4c", 0.0509, 0.8492, 0.88], ["C", "4c", 0.0526, 0.7522, 0.8782], ["C", "4c", 0.1006, 0.9081, 0.7598], ["C", "4c", 0.1094, 0.3091, 0.6511], ["C", "4c", 0.1244, 0.4941, 0.2166], ["C", "4c", 0.1431, 0.6192, 0.4278], ["C", "4c", 0.1501, 0.2748, 0.9309], ["C", "4c", 0.1691, 0.0331, 0.6391], ["C", "4c", 0.1741, 0.9485, 0.5287], ["C", "4c", 0.2097, 0.3173, 0.791], ["C", "4c", 0.2053, 0.5702, 0.2953], ["O", "4c", 0.0701, 0.2039, 0.8587], ["O", "4c", 0.1487, 0.8706, 0.6326], ["Cl", "4c", 0.2065, 0.0778, 0.1786]], "relaxed_in": "r²SCAN+rVV10", "starting_structure": "a measured one from the Crystallography Open Database"}, "ground_state": {"method": "r²SCAN+rVV10", "program": "dft", "energy_above_hull_meV_per_atom": 178, "band_gap_eV": 3.03, "magnetic_order": "none"}, "notes_on_the_results": {"notes": ["With 2% less and more volume (steps of 0.02 in ln V), and the shape and atoms relaxed, the pressure changes by +0.26 and −0.22 GPa, which is a bulk modulus of 11.8 GPa. Each 1% of volume changes a by 0.50%, b by 0.34% and c by 0.16%, and the angles too.", "The r²SCAN+rVV10 gap changes by −17 meV when squeezed and by +12 meV when stretched, so dE/d ln V is 0.73 eV and dE/dP is −62.2 meV per GPa.", "The least direct gap changes by −11 meV when squeezed and by +10 meV when stretched, so its dE/d ln V is 0.53 eV and its dE/dP is −45.1 meV per GPa.", "A slope of under 1 eV in the volume is within the method's error, so even its sign is unsure.", "The remaining notes are on the crystal's structure and ground state.", "Its volume ends 5% smaller than in the measured structure from which it began. The calculation leaves out thermal and zero-point expansion."]}, "run_times": {"this_property": ["r²SCAN+rVV10 relaxation in a fixed cell, 7 runs (74 atoms, 64 k-points): from 19 s (1 step) to 2.5 min (8 steps) on 16 vCPUs, summing to 10 min.", "r²SCAN+rVV10 single point with band energies, 3 runs (74 atoms): from 17 s (24 k-points, bands at 37 k-points) to 20 s (16 k-points, bands at 41 k-points) on 16 vCPUs (AMD EPYC), summing to 57 s.", "Together these used 2.9 vCPU-hours."]}}